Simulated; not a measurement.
{"formula": "Zr4NiP", "space_group": "P4/mcc", "property": "relaxed structure and formation energy", "method": {"name": "r²SCAN", "program": "dft", "known_error": "On alloys and other crystals with few anions or none in our tests, it missed measured formation enthalpies by 0.05 eV per atom and volumes by 1.5% on average. Its competing phases and elements may have used one too. Put on one zero, their energies agreed within 0.13 meV per atom in nine of ten, but about one magnetic run in fifty ended in another state."}, "notes": ["A learned potential took the relaxation's first steps, and DFT finished it. No distortion of lower symmetry was looked for, except any that an order of spins or orbitals brings, so the crystal may be unstable against one.", "The hull is built from a list of measured and predicted phases of these elements, in the same method. Most of those were relaxed by a learned potential and then loosely by DFT, which in a few left the potential's cell as it was.", "In our tests the cohesive energies of 22 transition metals missed by 0.4 eV per atom on average, and a compound carries its elements' errors in proportion.", "The states at the Fermi level are averaged over about 0.1 eV.", "Our list of phases has no other structure of this formula, so none was compared."], "structure": {"cell": {"a": 6.45, "c": 5.35}, "sites": [["Zr", "8m", 0.1589, 0.3384, 0], ["Ni", "2a", 0, 0, 0.25], ["P", "2c", 0.5, 0.5, 0.25]], "relaxed_in": "r²SCAN", "before_relaxation": {"source": "a calculated one from the Materials Project", "space_group": "P4/mcc", "cell": {"a": 6.483, "c": 5.355}, "sites": [["Zr", "8m", 0.1615, 0.3384, 0], ["Ni", "2a", 0, 0, 0.25], ["P", "2c", 0.5, 0.5, 0.25]]}}, "values": {"formation_energy_eV_per_atom": -0.697, "energy_above_hull_meV_per_atom": 84, "cohesive_energy_eV_per_atom": 5.83, "band_gap_eV": 0.0, "states_at_fermi_level_per_eV_per_atom": 0.84, "unenhanced_sommerfeld_coefficient_mJ_per_K2_per_mol_of_atoms": 1.99, "density_g_per_cm3": 6.78, "volume_Å3_per_atom": 18.55, "magnetic_order": "none", "dimensions_of_bonding": 3, "is_polar": false, "nearest_neighbours_Å": {"Ni–Ni": 2.68, "P–P": 2.68, "Zr–Ni": 2.76}, "neighbours": {"Zr": "2 Ni at 2.76 Å, 2 P at 2.78 Å and 11 Zr at 2.92 to 3.44 Å", "Ni": "2 Ni at 2.68 Å and 8 Zr at 2.76 Å", "P": "2 P at 2.68 Å and 8 Zr at 2.78 Å"}, "lowest_mixture_of_other_formulas": [{"formula": "Zr3P", "space_group": "P4_2/n", "share_of_atoms": 0.667, "formation_energy_eV_per_atom": -0.944, "structure_is_from": "the Materials Project"}, {"formula": "ZrNi", "space_group": "Cmcm", "share_of_atoms": 0.333, "formation_energy_eV_per_atom": -0.456, "structure_is_from": "the Materials Project"}], "energy_above_that_mixture_meV_per_atom": 84}, "notes_on_the_results": {"notes": ["The formation energy is relative to ω-Zr (lower in r²SCAN than its usual form), ferromagnetic fcc Ni and black P (measured enthalpies start from red P or else from white P, which lies higher).", "The relaxed crystal is itself among the listed phases, one from the Materials Project, and the Materials Project or the COD lists a sample in its space group.", "No lower state came from starting with parallel or opposed spins."]}, "run_times": {"relaxation_and_ground_state": ["r²SCAN single point, 11 runs (12 atoms): from 9 s (144 k-points, light settings) to 38 s (144 k-points, spin-polarised, light settings) on 4 vCPUs (AMD EPYC), summing to 3.7 min.", "r²SCAN single point (24 atoms, 72 k-points, spin-polarised, light settings): 13 s on 16 vCPUs (AMD EPYC).", "r²SCAN relaxation (12 atoms, 160 k-points, 5 steps): 8 s on 16 vCPUs (AMD EPYC).", "r²SCAN single point with band energies (12 atoms, 180 k-points, bands at 118 k-points): 9 s on 16 vCPUs (AMD EPYC).", "Together these used 23 vCPU-minutes."]}}